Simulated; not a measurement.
{"material": "amorphous Si₇₈B₁₃Al₉ oxynitride with 10% N", "nominal_atomic_percent": {"Al": 3.21, "B": 4.64, "N": 6.43, "O": 57.86, "Si": 27.86}, "how_its_cells_were_made": "The learned potential PET-MAD-S 1.6 cooled 6 melts of about 98 atoms (starting temperature 4300 to 4400 K) at 120 K/ps, with its pressure corrected to DFT's, to 45% of their starting temperature, and then to 300 K in a few ps. VASP, in r²SCAN+rVV10 without spin, then relaxed each glass's atoms and volume at 0 K. Springs kept the hot anions from pairing. So fast a quench leaves more disorder than a real glass has, and the composition may really crystallise or unmix.", "cell": "Number 4 of 6. One cell's values scatter about the glass's.", "atoms_in_the_cell": {"Al": 4, "B": 4, "N": 6, "O": 57, "Si": 27}, "structure": {"method": "A learned potential's quench, last relaxed in r²SCAN+rVV10 by our DFT code.", "cubic_cell_side_angstrom": 10.756, "positions_angstrom": {"Al": [[8.95, 1.15, 4.49], [2.17, 1.71, 10.28], [2.74, 9.31, 4.48], [10.65, 4.25, 0.72]], "B": [[9.53, 3.76, 3.34], [1.39, 1.88, 1.53], [7.85, 5.37, 3.32], [0.7, 0.33, 8.17]], "N": [[2.74, 7.07, 9.9], [6.46, 8.78, 2.39], [9.24, 8.79, 3.71], [7.45, 6.75, 3.4], [8.68, 4.64, 4.22], [3.28, 6.87, 7.13]], "O": [[6.15, 3.07, 6.82], [1.11, 8.61, 5.1], [9.47, 5.4, 0.06], [8.48, 7.02, 8.99], [5.66, 2.14, 4.34], [10.12, 0.18, 8.46], [5.11, 6.53, 2.06], [9.86, 8.66, 6.35], [5.75, 0.43, 6.3], [1.27, 2.25, 2.82], [6.97, 9.0, 5.21], [2.42, 0.13, 3.98], [5.63, 8.65, 7.33], [1.69, 3.13, 7.64], [6.28, 5.86, 7.8], [8.18, 1.81, 8.64], [2.39, 4.56, 5.66], [10.07, 7.95, 0.14], [10.27, 4.34, 2.4], [2.58, 6.64, 1.83], [7.37, 4.71, 2.13], [6.08, 3.74, 10.67], [1.61, 0.82, 8.96], [3.54, 9.26, 5.98], [8.08, 4.4, 8.56], [0.77, 8.84, 2.37], [1.27, 2.14, 5.33], [4.24, 9.14, 0.6], [7.47, 7.05, 0.57], [10.46, 6.46, 4.92], [1.63, 9.32, 10.64], [0.82, 2.62, 0.49], [7.73, 10.14, 7.6], [10.32, 4.27, 6.48], [3.81, 8.67, 3.09], [9.03, 1.16, 6.19], [8.49, 6.11, 6.54], [9.4, 2.45, 3.52], [1.08, 10.53, 6.93], [1.27, 5.1, 0.19], [3.46, 6.58, 4.36], [10.03, 10.29, 1.28], [10.59, 0.27, 3.92], [3.73, 2.42, 10.17], [3.88, 4.91, 0.29], [3.77, 2.24, 6.17], [6.7, 2.18, 1.91], [1.04, 5.56, 8.25], [7.57, 0.44, 3.7], [4.51, 4.22, 8.54], [1.09, 8.09, 7.95], [8.52, 3.07, 0.19], [10.34, 3.4, 9.04], [3.54, 9.19, 8.71], [5.08, 0.27, 2.55], [2.17, 0.88, 1.09], [4.86, 5.03, 5.91]], "Si": [[2.04, 6.81, 8.34], [2.6, 5.87, 0.37], [1.29, 1.22, 4.03], [7.87, 5.91, 8.01], [3.09, 8.72, 10.21], [8.76, 0.63, 7.68], [6.63, 7.11, 1.94], [3.76, 6.98, 2.83], [10.23, 8.03, 4.88], [4.02, 8.49, 7.29], [5.35, 1.96, 5.93], [8.74, 3.16, 9.31], [10.26, 9.82, 2.82], [6.28, 1.24, 3.13], [7.17, 3.47, 1.07], [3.46, 5.79, 5.79], [6.53, 9.77, 6.58], [4.54, 3.78, 10.11], [5.51, 4.51, 7.31], [0.43, 4.12, 7.85], [8.91, 6.84, 10.56], [7.5, 8.47, 3.78], [4.95, 9.51, 2.05], [0.64, 9.02, 6.74], [0.31, 9.05, 0.75], [2.35, 3.0, 6.17], [9.47, 5.3, 5.55]]}}, "density": {"method": "The volume that VASP's r²SCAN+rVV10 gave after the learned potential's quench.", "known_error": "It was 4% from the measured density (root mean square) in 45 oxide glasses and dense films.", "g_per_cm3": 2.54}, "thermal_conductivity": {"method": "Calculated by the harmonic theory of Allen and Feldman, in r²SCAN+rVV10 without spin, by our plane-wave PAW DFT code. That relaxed the cell's atoms again at its volume, to 0.003 eV/Å, and found its force constants by perturbation theory, at 500 eV and Γ. They were interpolated to 4×4×4 wavevectors, with the long-ranged forces of the Born charges. A mode's diffusivity sums its couplings to the others by the heat flux, and we gave that sum's delta function a Gaussian's standard deviation of 1.6 meV, which is four spacings of the lower half of the modes. The modes have Bose–Einstein statistics, and the structure is frozen at every temperature. Anharmonicity, the long free paths of sound waves, any electrons' heat and a film's interfaces are left out.", "known_error": "It usually reads low, and it failed its check on films. For about 55 bulk oxide glasses at room temperature, it gave a median 0.8 of the measured value, and 0.65 to 1.1 for eight in ten. About a quarter of those were measured as diffusivities, which we multiplied by our own heat capacities. For 19 oxide and nitride films the median was 0.8 too, but that range was 0.5 to 1.6, and it predicted the changes between one laboratory's films no better than assuming none. In–Zn and In–Ga–Zn oxides read 0.45 to 0.75, and no oxide of Hf or Zr could be checked. Other temperatures are nearly unchecked, and the cold values can be much lower still, as Si₃N₄'s was at 100 K.", "at_300_k_w_per_m_k": 1.06, "along_x_y_and_z_at_300_k_w_per_m_k": [0.942, 1.01, 1.21], "by_temperature_w_per_m_k": {"100 K": 0.482, "150 K": 0.702, "200 K": 0.858, "250 K": 0.972, "300 K": 1.06, "400 K": 1.17, "500 K": 1.25, "600 K": 1.29}}, "dielectric_response": {"method": "Perturbation theory in r²SCAN+rVV10 by our DFT code, on a shifted 2×2×2 mesh, with the ions' part from the harmonic modes at Γ. One soft mode can dominate that part in a cell.", "known_error": "These weren't themselves checked against measurements. In 356 oxide cells both constants were a median 2% above those of a method in VASP, whose static constant erred by about 25% against measured oxides. That one was 1.6 to 1.8 times too high for five of nine films with much La or Zr, and only 0.4 to 0.6 of the four highest measured constants, those of Nb₂O₅, SrTa₂O₆, LaLuO₃ and a bismuth borate.", "electronic_dielectric_constant": 2.48, "static_dielectric_constant": 5.08, "mean_born_charges_e": {"Al": 2.86, "B": 2.07, "N": -2.01, "O": -1.68, "Si": 3.27}}, "run_times": ["r²SCAN+rVV10 relaxation, perturbation theory with a field and Allen–Feldman sums in our DFT code (98 atoms): 413 s on 16 vCPUs (AMD EPYC)."]}